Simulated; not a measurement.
{"material": "amorphous SiO₂/largely crystalline HfO₂ with an oxide layer of 75% Ca and 25% Ra", "family": "dipole layers between amorphous silica and largely crystalline hafnia", "design": {"dopant": "Ca", "codopant": "Ra", "share": 25}, "added_cations_1e14_per_cm2": {"Ca": 5.44, "Ra": 1.81}, "method": "Learned potentials made this structure. NEP89 quenched the two films, and PET-MAD relaxed them, and then, with every mass set to 25 u, melted the middle of the stack at 5000 K, held it at 3200 K for 4.5 ps, cooled it to 1400 K in 9 ps and then to 100 K, and relaxed it. r²SCAN at 500 eV (PAW, Γ point, dipole correction) then relaxed it for up to 12 steps, towards 0.12 eV/Å. Atoms tagged 0 stayed where the potentials put them, and those tagged 2 moved as one body. The undoped stacks' and crystalline oxides' values were calculated beforehand in the DFT code, with the same PAW files. A threshold shift is the vacuum step of a blank, which is the same stack with a layer of HfO₂, less this stack's.", "check_against_measurements": "This method missed its check: for six elements, differences between mean shifts were 0.32 V off, where 0.25 was allowed and predicting no change gives 0.44. That supports a large change's direction, and not its size. The other quantities are unchecked. No measured shift was compared for Ca. No measured shift was compared for Ra.", "limits": "There is no silicon channel, gate metal or fixed charge, and the layer was put at the interface by hand. The potentials have no explicit long-range electrostatics. PET-MAD's energies favour large dipoles more than r²SCAN's do, so it probably exaggerates differences between layers. The slab's free faces can set its gap. The melt's height is fixed by an assumed volume for each oxide, which the added thickness mostly repeats.", "note": "This is one small glass. Its step scatters from glass to glass by 0.6 to 1.2 V, depending on the layer, so only the mean of many is a prediction. A state's shares are as the DFT code divides it among the atoms, and another division would give other shares.", "zero_of_the_shifts": "The blank only adds HfO₂ to HfO₂, which should shift nothing, yet its vacuum step lies 0.26 ± 0.05 V from that of the stack with no layer, for an unknown cause. So the zero of these shifts is unsure by about that much, and those from the blank were mostly more negative than the measured ones.", "threshold_shift_of_all_cells_V": {"mean": -1.107, "standard_error": 0.083, "cells": 127, "mean_from_the_stack_with_no_layer": -0.846}, "r2SCAN": {"vacuum_step_hafnia_less_silica_eV": 0.56, "slab_gap_eV": 3.666, "highest_filled_state_shares": {"Si": 0.0, "O": 0.95, "Hf": 0.05, "Ra": 0.0, "Ca": 0.0}, "lowest_empty_state_shares": {"Si": 0.25, "O": 0.69, "Hf": 0.0, "Ra": 0.0, "Ca": 0.05}, "threshold_shift_V": -2.426, "largest_force_left_eV_per_angstrom": 0.076, "dopants": {"Ca": {"effective_coordination_number": 4.38, "oxygen_bond_angstrom": 2.335, "share_of_its_oxygens_on_Si": 0.57, "share_of_its_oxygens_on_Hf": 0.57}, "Ra": {"effective_coordination_number": 7.75, "oxygen_bond_angstrom": 2.913, "share_of_its_oxygens_on_Si": 0.12, "share_of_its_oxygens_on_Hf": 0.94}}, "Si_O_Si_bridges": 42, "oxygens_on_one_Si": 12, "O_O_bonds": 0}, "structure_from_the_learned_potentials": {"cell_angstrom": [10.5, 10.5, 29.0], "elements": "Si O O O O Si O Si O O O O O O O O Si O O O O Si Si O Si Si Si Si O O O O O O O O O Si O O O Si Si O O O Si O Si Si Si Si O O Si O O O O O O O Si Si O O Si Si O Si O O O O O O O Hf O O O O O O Hf Hf Hf Hf Hf Hf Hf O O Hf Hf Hf Hf Hf Hf Hf Hf Hf Hf O O O O O Hf O O O Hf O O Hf O O O O O O O O O O O O O Hf O O Hf O O O O O Hf O O O O O O Ra Ca Ra O O Ca O O Ca Ca O O Ca O Ca", "tags": "0000011001100101111111111000100010000001101111100111010010010100111111102211121211121211122221211111122122122111212211122212221222112222111221121111111111111111", "positions_angstrom": [[9.438, 1.567, 7.34], [3.667, 6.087, 7.499], [10.252, 8.343, 5.719], [7.912, 2.169, 7.492], [0.241, 3.894, 8.621], [0.403, 7.38, 12.228], [4.074, 7.315, 14.158], [0.986, 3.529, 7.247], [6.335, 0.138, 7.254], [5.748, 8.734, 11.591], [6.372, 3.754, 11.101], [3.45, 8.221, 9.022], [4.907, 9.695, 5.362], [0.791, 1.835, 10.922], [9.073, 8.654, 8.218], [3.33, 5.001, 12.605], [9.913, 4.549, 12.495], [5.764, 9.919, 14.904], [6.341, 6.276, 12.077], [4.682, 0.548, 17.008], [1.979, 7.368, 12.693], [6.291, 7.425, 10.836], [6.827, 2.564, 14.154], [6.519, 1.566, 12.968], [9.623, 4.718, 9.414], [6.342, 1.71, 7.609], [2.511, 9.424, 8.432], [1.383, 8.343, 5.922], [10.184, 8.612, 13.035], [2.467, 2.821, 7.37], [5.47, 8.047, 7.302], [5.261, 2.635, 6.793], [8.477, 2.059, 10.626], [9.355, 0.16, 6.559], [1.267, 4.969, 6.573], [10.402, 2.577, 6.484], [9.43, 6.233, 8.959], [3.481, 10.419, 5.774], [10.253, 1.352, 8.734], [2.036, 10.32, 9.679], [5.469, 6.763, 9.572], [2.72, 5.62, 6.252], [4.983, 0.727, 15.413], [8.108, 4.142, 9.205], [6.2, 2.015, 9.248], [3.377, 1.334, 11.543], [6.72, 4.708, 12.363], [7.583, 8.795, 5.974], [6.082, 9.27, 6.439], [2.999, 6.251, 13.496], [2.008, 0.733, 11.032], [9.233, 7.697, 9.562], [2.229, 6.995, 5.489], [0.004, 7.701, 10.661], [9.071, 9.065, 6.63], [2.196, 9.582, 5.204], [3.591, 1.041, 14.66], [1.453, 8.596, 7.528], [3.56, 4.339, 5.586], [7.838, 7.732, 10.384], [3.37, 10.364, 7.414], [10.338, 6.058, 12.94], [4.518, 7.212, 8.311], [3.714, 2.834, 6.273], [8.326, 2.853, 14.659], [6.139, 4.083, 13.751], [10.238, 10.124, 12.446], [7.303, 3.009, 10.013], [2.19, 8.321, 15.851], [9.874, 1.301, 10.3], [2.473, 5.606, 14.969], [3.457, 1.497, 5.343], [0.202, 9.847, 21.77], [3.706, 2.073, 21.978], [5.543, 6.705, 16.438], [7.472, 0.934, 18.472], [10.435, 8.953, 17.82], [7.205, 0.6, 23.358], [5.395, 3.188, 20.075], [7.2, 9.846, 21.771], [5.216, 0.407, 19.62], [5.183, 5.652, 19.393], [8.787, 3.571, 20.059], [5.452, 7.007, 23.789], [5.919, 7.256, 18.37], [3.704, 0.599, 23.357], [6.998, 4.546, 19.662], [7.167, 9.843, 19.675], [10.171, 1.83, 14.853], [1.953, 8.438, 22.254], [8.954, 3.191, 22.274], [8.951, 4.565, 23.743], [1.954, 1.75, 23.794], [0.075, 8.535, 15.953], [5.453, 8.437, 22.254], [0.357, 9.838, 19.553], [5.549, 1.904, 18.331], [3.506, 6.968, 16.366], [1.211, 4.721, 16.408], [3.613, 4.261, 19.398], [3.646, 9.491, 19.551], [7.202, 5.857, 23.368], [3.702, 5.858, 23.368], [5.594, 8.455, 20.121], [8.952, 7.006, 23.789], [5.452, 9.812, 23.721], [1.386, 2.861, 15.55], [1.951, 4.565, 23.743], [5.454, 3.189, 22.275], [1.948, 3.682, 20.134], [8.304, 4.662, 12.64], [2.218, 0.125, 18.828], [0.202, 5.856, 23.367], [3.831, 2.918, 17.954], [3.701, 4.597, 21.789], [0.204, 0.6, 23.357], [3.974, 8.085, 18.066], [9.328, 1.367, 16.568], [7.69, 6.114, 18.65], [0.202, 4.598, 21.788], [5.453, 4.565, 23.742], [7.203, 4.599, 21.788], [1.917, 8.476, 20.177], [0.203, 2.076, 21.978], [8.956, 9.81, 23.722], [1.952, 7.006, 23.787], [7.088, 8.817, 17.982], [3.703, 7.321, 21.972], [0.202, 7.32, 21.97], [8.953, 8.436, 22.254], [8.973, 8.89, 20.145], [0.124, 6.384, 16.203], [1.955, 3.189, 22.274], [8.954, 1.749, 23.796], [7.203, 7.32, 21.971], [7.205, 2.075, 21.98], [2.621, 5.471, 17.687], [8.654, 8.366, 15.4], [9.052, 2.366, 18.32], [5.456, 1.75, 23.796], [1.954, 9.812, 23.722], [7.076, 3.391, 17.99], [10.124, 1.126, 19.35], [3.698, 9.846, 21.769], [0.185, 3.446, 13.341], [8.108, 5.479, 15.963], [7.712, 10.173, 16.34], [0.034, 5.894, 19.533], [9.664, 10.294, 10.906], [10.169, 3.966, 17.499], [2.661, 9.514, 14.047], [6.009, 2.033, 15.5], [9.504, 0.701, 13.322], [2.375, 1.196, 16.865], [6.193, 8.058, 13.917], [0.73, 10.469, 15.231], [1.394, 10.297, 12.263], [2.71, 3.015, 13.365], [10.167, 4.523, 10.906], [5.523, 0.565, 11.397]]}, "structure_after_r2SCAN": {"cell_angstrom": [10.5, 10.5, 29.0], "elements": "Si O O O O Si O Si O O O O O O O O Si O O O O Si Si O Si Si Si Si O O O O O O O O O Si O O O Si Si O O O Si O Si Si Si Si O O Si O O O O O O O Si Si O O Si Si O Si O O O O O O O Hf O O O O O O Hf Hf Hf Hf Hf Hf Hf O O Hf Hf Hf Hf Hf Hf Hf Hf Hf Hf O O O O O Hf O O O Hf O O Hf O O O O O O O O O O O O O Hf O O Hf O O O O O Hf O O O O O O Ra Ca Ra O O Ca O O Ca Ca O O Ca O Ca", "tags": "0000011001100101111111111000100010000001101111100111010010010100111111102211121211121211122221211111122122122111212211122212221222112222111221121111111111111111", "positions_angstrom": [[9.438, 1.567, 7.34], [3.667, 6.087, 7.499], [10.252, 8.343, 5.719], [7.912, 2.169, 7.492], [0.241, 3.894, 8.621], [0.043, 7.436, 12.288], [3.618, 7.299, 14.279], [0.986, 3.529, 7.247], [6.335, 0.138, 7.254], [5.625, 8.734, 11.54], [6.112, 3.841, 10.874], [3.45, 8.221, 9.022], [4.907, 9.695, 5.362], [0.715, 1.811, 10.953], [9.073, 8.654, 8.218], [2.954, 5.017, 12.695], [9.642, 4.588, 12.45], [4.851, 10.0, 14.604], [6.2, 6.306, 12.044], [4.262, 0.72, 16.868], [1.585, 7.349, 12.779], [6.204, 7.433, 10.817], [6.485, 2.598, 13.942], [6.414, 1.628, 12.705], [9.605, 4.713, 9.417], [6.342, 1.71, 7.609], [2.511, 9.424, 8.432], [1.383, 8.343, 5.922], [9.835, 8.703, 13.061], [2.467, 2.821, 7.37], [5.47, 8.047, 7.302], [5.261, 2.635, 6.793], [8.418, 2.117, 10.581], [9.355, 0.16, 6.559], [1.267, 4.969, 6.573], [10.402, 2.577, 6.484], [9.43, 6.233, 8.959], [3.481, 10.419, 5.774], [10.253, 1.352, 8.734], [1.97, 10.286, 9.672], [5.427, 6.719, 9.554], [2.72, 5.62, 6.252], [4.361, 0.899, 15.252], [8.075, 4.166, 9.197], [6.172, 1.985, 9.221], [3.254, 1.228, 11.58], [6.473, 4.707, 12.197], [7.583, 8.795, 5.974], [6.082, 9.27, 6.439], [2.564, 6.237, 13.601], [1.888, 0.655, 11.064], [9.151, 7.689, 9.553], [2.229, 6.995, 5.489], [-0.162, 7.772, 10.697], [9.071, 9.065, 6.63], [2.196, 9.582, 5.204], [2.898, 1.265, 14.692], [1.453, 8.596, 7.528], [3.56, 4.339, 5.586], [7.727, 7.73, 10.315], [3.37, 10.364, 7.414], [9.806, 6.152, 12.89], [4.518, 7.212, 8.311], [3.714, 2.834, 6.273], [7.9, 2.952, 14.606], [5.823, 4.114, 13.55], [10.025, 10.188, 12.421], [7.219, 3.048, 9.995], [1.51, 8.293, 15.806], [9.796, 1.327, 10.292], [1.895, 5.592, 15.006], [3.457, 1.497, 5.343], [-0.607, 9.936, 21.812], [2.898, 2.162, 22.021], [4.825, 6.64, 16.602], [6.769, 1.034, 18.612], [9.693, 8.934, 17.816], [6.396, 0.69, 23.401], [4.62, 3.245, 20.128], [6.392, 9.936, 21.814], [4.418, 0.437, 19.601], [4.406, 5.702, 19.472], [7.997, 3.597, 20.095], [4.644, 7.097, 23.832], [5.184, 7.296, 18.473], [2.896, 0.688, 23.4], [6.237, 4.591, 19.712], [6.382, 9.909, 19.725], [9.635, 1.831, 14.955], [1.144, 8.527, 22.297], [8.145, 3.28, 22.317], [8.143, 4.654, 23.786], [1.146, 1.84, 23.836], [-0.623, 8.588, 15.922], [4.645, 8.527, 22.297], [-0.416, 9.875, 19.541], [4.83, 1.98, 18.421], [2.824, 6.972, 16.455], [0.458, 4.81, 16.405], [2.829, 4.314, 19.425], [2.86, 9.498, 19.617], [6.394, 5.946, 23.411], [2.894, 5.947, 23.411], [4.807, 8.515, 20.18], [8.144, 7.096, 23.832], [4.643, 9.901, 23.764], [0.689, 2.9, 15.73], [1.142, 4.654, 23.786], [4.646, 3.279, 22.318], [1.174, 3.753, 20.166], [8.045, 4.46, 12.344], [1.505, 0.122, 18.794], [-0.606, 5.946, 23.41], [3.097, 2.944, 17.997], [2.892, 4.687, 21.832], [-0.605, 0.69, 23.4], [3.225, 8.135, 18.106], [8.557, 1.421, 16.582], [6.931, 6.184, 18.762], [-0.607, 4.688, 21.83], [4.644, 4.655, 23.785], [6.395, 4.689, 21.831], [1.106, 8.536, 20.21], [-0.605, 2.165, 22.021], [8.147, 9.899, 23.765], [1.143, 7.096, 23.83], [6.289, 8.905, 18.023], [2.895, 7.41, 22.015], [-0.606, 7.41, 22.013], [8.145, 8.526, 22.297], [8.195, 8.996, 20.163], [-0.632, 6.436, 16.065], [1.146, 3.279, 22.317], [8.146, 1.839, 23.839], [6.394, 7.41, 22.014], [6.396, 2.164, 22.022], [1.831, 5.529, 17.733], [7.927, 8.602, 15.308], [8.365, 2.445, 18.353], [4.647, 1.839, 23.839], [1.146, 9.902, 23.765], [6.308, 3.464, 18.0], [9.511, 1.212, 19.286], [2.89, 9.935, 21.812], [-0.118, 3.557, 13.393], [7.298, 5.388, 16.083], [6.95, 10.296, 16.447], [-0.714, 6.028, 19.557], [9.525, 10.318, 10.849], [9.403, 4.074, 17.509], [2.36, 9.47, 14.144], [5.511, 2.055, 15.144], [9.35, 0.876, 13.184], [1.786, 1.261, 16.907], [5.815, 8.17, 13.924], [0.103, 10.52, 15.374], [1.198, 10.22, 12.257], [2.166, 3.08, 13.374], [10.156, 4.552, 10.912], [5.333, 0.497, 11.308]]}, "run_times": ["melt and quench of 2 cells with the learned potential PET-MAD, 64 runs (160 atoms): 3,443 to 6,582 s each on 4 vCPUs (AMD EPYC, Intel Xeon).", "r²SCAN relaxation, 127 runs (160 atoms): 231 to 2,718 s each on 16 vCPUs (AMD EPYC, Intel Xeon).", "HSE06 single point, 4 runs (160 atoms): 812 to 946 s each on 16 vCPUs (Intel Xeon)."]}